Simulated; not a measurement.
{"formula": "Cs2NaFeCl6", "space_group": "Fm-3m", "property": "the paramagnet's gap, local moment and mass enhancement, from its frontier d bands alone", "method": {"name": "DMFT on the frontier bands, starting from the crystal as relaxed in r²SCAN+U+rVV10 (U = 2.5 eV on Fe)", "program": "w2dynamics 1.1.5; Quantum ESPRESSO 7.5; our DFT code; TRIQS 4.0.2", "settings": {"bands": "r2scan", "kelvin": 600}, "run_in": "r²SCAN+DMFT on the frontier bands at 600 K", "in_general": "Dynamical mean-field theory, by quantum Monte Carlo without magnetic order, on only the r²SCAN d bands at the Fermi level, which must stand apart. U and J come from the constrained RPA, raised by 15% (PBEsol's by 30%) where only some d orbitals count. Only density–density terms are kept. Correlations between atoms, spin–orbit coupling and other bands, which may narrow a gap, are left out. Quantum ESPRESSO gives the bands, our DFT code U and J, w2dynamics the impurity's solution, and TRIQS the lattice sums. Our own scripts choose the bands, run the loop, fit the self-energy, and derive gaps, masses and γ."}, "structure": {"cell": {"a": 10.265}, "sites": [["Cs", "8c", 0.25, 0.25, 0.25], ["Na", "4a", 0, 0, 0], ["Fe", "4b", 0.5, 0.5, 0.5], ["Cl", "24e", 0.2664, 0, 0]], "relaxed_in": "r²SCAN+U+rVV10 (U = 2.5 eV on Fe)", "starting_structure": "a measured one from the Crystallography Open Database"}, "values": {"paramagnet's_state_by_DMFT_on_the_frontier_bands_(insulator_semimetal_bad_metal_damped_metal_or_Fermi_liquid)": null, "paramagnet's_gap_by_DMFT_on_the_frontier_bands_in_eV": null, "gap_clear_of_the_other_bands_in_DMFT_on_the_frontier_bands": null, "mass_enhancement_by_DMFT_on_the_frontier_bands": null, "electronic_heat_capacity_coefficient_γ_by_DMFT_on_the_frontier_bands_per_formula_unit_in_mJ/(mol_K²)": null, "paramagnet's_lasting_local_moment_along_one_axis_by_DMFT_on_the_frontier_bands_in_μB": null, "instantaneous_local_moment_along_one_axis_by_DMFT_on_the_frontier_bands_in_μB": null}, "notes_on_the_results": {"notes": ["DMFT of the paramagnet at 600 K, by w2dynamics and TRIQS on Fe's d bands alone, which in Quantum ESPRESSO's r²SCAN (with PBEsol's pseudopotentials) without spin are 2.02 eV wide and hold 5 electrons in five orbitals on each Fe. The constrained RPA, by our DFT code, gives U = 3.9 and J = 0.41 eV. Without spin, r²SCAN split the d orbitals of the high-spin salts Li₆MnCl₈, MnPS₃ and CoCl₂ about twice as far as PBEsol did. With five electrons that lowers the cost of moving one, and can give a false low spin.", "The loop did not settle: its occupations or self-energy were still changing after 48 iterations; the Monte Carlo's chains were in different spin states of Fe. That happens close to a Mott transition or a change of spin state, and in a lightly doped Mott insulator. The state and numbers below are only those of its last iterations, and don't count as results.", "The paramagnet has no gap. Within a few kT of the Fermi level it has 0.21 states per eV per atom, against 1.24 in the bands. Its quasiparticles are 6.1 times as heavy as band electrons. Without that mass, but shifted by the self-energy, their bands would have 2.32 states per eV per atom at the Fermi level itself, or 23.2 per formula unit, so γ is 332.9 mJ/(mol K²). The quasiparticles are long-lived, with no lasting moment of over 1.0 μB, so it is a Fermi liquid. Their scattering rate is under 0.05 kT.", "The number of electrons on each Fe fluctuates by ±0.11. Electrons in each orbital, lowest level first, with its mass enhancement: t₂g 1.67 (6.1) × 3; eg 0.00 (2.8) × 2. The bands have 1.67 and 0.00. Every orbital exchanges electrons with the neighbours too seldom to be sampled, and takes the free ion's self-energy (Hubbard-I).", "Its moment is 1.00 μB at any instant, as a root mean square along one axis, and 0.99 μB of that lasts rather than being screened. The states peak at roughly −3.7, −1.6, +1.0 and +2.6 eV from the Fermi level."]}, "run_times": {"this_calculation": ["Quantum ESPRESSO, r²SCAN ground state and orbital-projected bands (10 atoms): 3.1 min on 16 vCPUs (AMD EPYC)."]}}